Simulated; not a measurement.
{"step": "Ni(CH2CHCH2)* + H* → Ni* + CH3CHCH2*", "face": "NiSi₂(111)", "about": "Part of a network of reactions for the thermal atomic layer deposition of NiSi2 on itself. The slab was cut from the crystal at rev-vdW-DF2's lattice (a = 5.437 Å), and is 10.9 Å thick, with its lowest 50% of atoms held and Si outermost. In rev-vdW-DF2 it had the lowest surface energy of 18 endings of 9 low-index faces that aren't polar, each in its smallest cell, at chemical potentials midway between those of the film's equilibria with its two neighbouring solids. In rev-vdW-DF2's tests of this slab with Cl, CO and an adatom, a finer k-mesh than the energies' moved an energy of adsorption by up to 0.02 eV (2.5%), a wider cell (where the site was the same) by 0.009 eV (1.1%), and more held layers by 0.01 eV (1.2%), where the percentages are of those energies' mean size.", "method": "Plane-wave PAW DFT in our DFT code. rev-vdW-DF2 made the structures and vibrations, from starts that learned potentials proposed, and r²SCAN+rVV10, optB88-vdW and RPBE are single points on those structures. optB88-vdW is close kin to rev-vdW-DF2, so their agreement shows little, and RPBE has no dispersion, so it binds large fragments too weakly. A star marks what is adsorbed. Each fragment is alone in its cell on a clean face, where a film that grows is crowded and rough. Energies are electronic, with no zero-point energy unless they say so. The slab is Ni36Si72, with its lowest 54 atoms held, in a cell of 1.15 nm² by 27.5 Å, with a dipole correction. Its k-mesh is 2×2 shifted for structures and 3×3 shifted for energies, which are extrapolated from a Gaussian smearing of 0.2 eV. Each energy had a search for lower electronic states. rev-vdW-DF2's also tested for a magnet, and the other methods have spin only where it found one. Wavenumbers are with the slab held still, so by the reduced mass the stretch of a bond to one of its atoms is too low, by up to about half where that atom is much the lighter. Reactants and products are each at their lowest found, and apart, from runs that aren't among those timed here. Atoms count as bonded within 1.22 times the sum of their covalent radii plus 0.1 Å, and hollows of different stacking aren't told apart.", "search": "The learned potential PET-MAD began 64 scans, and refined the lowest, which it also tried at 24 other places. Another learned potential climbed from 32 copies of the lowest tops. DFT tried 2 of the lowest paths, and a lower one may exist. Moves between sites and conformers are taken to be faster than the step. One calculator jumped between all these structures, which is the likely cause of any warning on its trajectory's energy.", "known_errors": ["Against 15 barriers of small molecules on Ru, Rh, Ir and NiAl, derived from measurements (three are those of functionals that match molecular beams, one of them RPBE), the mean absolute error was 0.41 eV (46% of the mean size) in rev-vdW-DF2, 0.50 (55%) in r²SCAN+rVV10, 0.35 (39%) in optB88-vdW and 0.16 (18%) in RPBE. On average rev-vdW-DF2 put the 7 from the gas 0.56 eV (77%) too low, the 5 splittings on the surface 0.29 eV (31%) too low and the 3 recombinations 0.28 eV (22%) too high. In rev-vdW-DF2, 29 differences between them of over 0.2 eV (0.87 on average) were 58% off, and 86% had the right sign. So rev-vdW-DF2 missed our pass mark (0.2 eV and 25%, with differences under 50% off and 85% right in sign). RPBE met it. Trends between faces are barely tested. No measured case had a halogen, a precursor or a large ligand, or was on Mo or a silicide.", "In all 26 whole reactions that were checked against tabulated enthalpies (of metal halides, carbonyls and RuO₄), all four methods put the way from the gaseous precursor to the film too far uphill, by a mean 1.6 to 1.9 eV a molecule (47% to 57% of the mean size). Their spread doesn't show this error, and how it's shared among the steps is unknown.", "A random 162 steps were searched again on PET-MAD alone, about three times as hard and from another seed. In rev-vdW-DF2 its top was over 0.1 eV lower (about 14% of a typical barrier) in 24, and that much higher in 11. Only 10 of the lower ones were converged saddles that lead to the products, and those were at most 0.5 eV lower.", "As a test of the program alone, VASP made r²SCAN+rVV10 single points on the same structures for 1099 steps of smaller fragments without spin. Its barriers differed from our DFT code's by a mean 0.004 eV (0.6% of their mean size), and by at most 0.03."], "outcome": "The top is a saddle that was converged on DFT's forces, with a negative curvature along its mode. DFT relaxations from its two sides gave the structures before and after it. Those could stop at 0.05 eV/Å, so either may be a shelf and no true minimum. It's the highest point of a path of several stages, not all of which DFT followed.", "top_above_the_reactants_eV": {"r²SCAN+rVV10": 2.29, "optB88-vdW": 2.14, "RPBE": 2.07}, "reaction_energy_eV": {"rev-vdW-DF2": 0.13, "r²SCAN+rVV10": 0.24, "optB88-vdW": 0.11, "RPBE": 0.06, "range": "0.18 eV, 133% of their mean size (0.13 eV without RPBE)", "signs": "agree"}, "rates": {"about": "By transition-state theory, at kT/h over the highest in free energy of the top and the two sides, with no tunnelling, diffusion or count of equivalent paths. Where two fragments meet, a constant is per site, and is to be multiplied by both coverages. The adsorbate's atoms vibrate harmonically on a rigid slab, with imaginary modes and those under 50 cm⁻¹ raised to that, which understates the entropy of what is loosely bound.", "°C": [200, 300, 400], "forward": {"rev-vdW-DF2_zero_point_change_to_the_top_eV": -0.07, "rev-vdW-DF2_prefactor_over_the_top_at_300_°C_per_s": "1.1e+13", "log10_rate_constant_per_s": {"rev-vdW-DF2": [-8.1, -4.4, -1.7], "r²SCAN+rVV10": [-10.7, -6.5, -3.5], "optB88-vdW": [-9.1, -5.2, -2.4], "RPBE": [-8.4, -4.6, -1.9], "range": [2.6, 2.1, 1.8], "range_without_RPBE": [2.6, 2.1, 1.8]}}, "backward": {"rev-vdW-DF2_zero_point_change_to_the_top_eV": -0.17, "rev-vdW-DF2_prefactor_over_the_top_at_300_°C_per_s": "1.3e+13", "log10_rate_constant_per_s": {"rev-vdW-DF2": [-5.6, -2.3, 0.1], "r²SCAN+rVV10": [-7.0, -3.4, -0.9], "optB88-vdW": [-6.8, -3.3, -0.8], "RPBE": [-6.6, -3.1, -0.6], "range": [1.4, 1.1, 1.0], "range_without_RPBE": [1.4, 1.1, 1.0]}}}, "in_rev-vdW-DF2": {"apart": {"Ni(CH2CHCH2)*": "Ni to 3 Ni and 4 Si; C to 1 Si", "H*": "H to 1 Si", "Ni*": "Ni to 3 Ni and 4 Si", "CH3CHCH2*": "C to 1 Si (×2)"}, "along_the_path": {"before": {"eV_against_the_top_on_the_structures_mesh": -1.54, "parting_Ni1–C7_Å": 2.1, "forming_C2–H10_Å": 3.21, "bonded": "Ni to 3 Ni and 4 Si; C to 1 Si; H to 1 Ni and 1 Si"}, "top": {"eV_against_the_top_on_the_structures_mesh": 0.0, "parting_Ni1–C7_Å": 2.09, "forming_C2–H10_Å": 1.57, "bonded": "Ni to 3 Ni and 4 Si; C to 1 Si; H to 1 Si"}, "after": {"eV_against_the_top_on_the_structures_mesh": -1.95, "parting_Ni1–C7_Å": 2.1, "forming_C2–H10_Å": 1.1, "bonded": "Ni to 3 Ni and 4 Si"}}, "at_the_top": {"bonds_to_the_slab_Å": {"Ni1–Si(s)": [2.28, 2.3, 2.33, 2.43], "Ni1–Ni(s)": [2.59, 2.61, 2.67], "C2–Si(s)": [2.22], "H10–Si(s)": [1.7]}, "own_bonds_Å": {"Ni1–C5": 2.15, "C2–C5": 1.48, "Ni1–C7": 2.09, "C5–C7": 1.4}, "bader_charge_e": -0.54, "bader_charges_e": {"Ni1": -0.09, "C2": -0.3, "C5": -0.1, "C7": -0.12}, "work_function_eV": {"clean": 4.74, "with_it": 4.16}, "d_band_centre_of_the_bonded_atoms_when_clean_eV": -2.67, "largest_move_of_a_slab_atom_Å": 0.16, "wavenumbers_cm-1": "1278i 92 105 120 162 186 203 266 353 400 475 672 708 860 884 910 925 946 967 1145 1226 1335 1384 1454 1487 2949 3035 3035 3069 3123", "structure_Å": "Ni1 0.00 0.00 0.70; C2 1.73 1.79 2.28; H3 1.25 2.69 2.70; H4 2.80 1.79 2.53; C5 1.00 0.52 2.52; H6 1.61 -0.37 2.71; C7 -0.38 0.47 2.69; H8 -0.94 1.40 2.82; H9 -0.86 -0.43 3.09; H10 1.09 2.40 0.98; Si(s) 0.03 0.08 -1.58; Ni(s) 1.96 -1.00 -0.71; Ni(s) 0.06 2.30 -0.66; Ni(s) -1.87 -1.06 -0.76; Si(s) 0.04 -2.21 0.08; Si(s) -1.90 1.16 0.03; Si(s) 2.01 1.25 0.14"}}, "run_times": ["a search for a fragment's poses with the learned potential PET-MAD (117 atoms): 352 s on 16 vCPUs (AMD EPYC).", "a search for a step's saddles with the learned potential PET-MAD (118 atoms): 6,515 s on 16 vCPUs (AMD EPYC).", "rev-vdW-DF2 search for a saddle and its ends in our DFT code, with the learned potential PET-MAD choosing the steps (118 atoms): 992 s on 16 vCPUs (AMD EPYC).", "rev-vdW-DF2 relaxation of a slab in our DFT code (108 atoms): 33 s on 16 vCPUs (AMD EPYC).", "rev-vdW-DF2 single point on a slab in our DFT code, with a search for lower electronic states, 3 runs (108 to 118 atoms): 26 to 352 s each on 16 vCPUs (AMD EPYC).", "r²SCAN+rVV10 single point on a slab in our DFT code, with a search for lower electronic states, 2 runs (108 to 118 atoms): 128 to 334 s each on 16 vCPUs (AMD EPYC).", "optB88-vdW single point on a slab in our DFT code, with a search for lower electronic states, 2 runs (108 to 118 atoms): 47 to 52 s each on 16 vCPUs (AMD EPYC).", "RPBE single point on a slab in our DFT code, with a search for lower electronic states, 2 runs (108 to 118 atoms): 44 to 45 s each on 16 vCPUs (AMD EPYC).", "searches for saddles and their ends with a learned potential, and not DFT (118 atoms): 34 s on one shared H100.", "rev-vdW-DF2 force constants of an adsorbate by finite differences in our DFT code, 2 runs (118 atoms): 429 to 734 s each on 16 vCPUs (AMD EPYC)."]}